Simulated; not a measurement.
{"formula": "GaMo3S6", "space_group": "Imm2", "property": "relaxed structure and formation energy", "method": {"name": "r²SCAN", "program": "dft", "known_error": "On compounds other than oxides and halides in our tests, it missed measured formation enthalpies by 0.06 eV per atom and volumes by 1.6% on average. Its competing phases and elements may have used any of our builds. Put on one zero, their energies agreed within 0.13 meV per atom in nine of ten, but about one magnetic run in fifty ended in another state."}, "notes": ["A learned potential took the relaxation's first steps, and DFT finished it. No distortion of lower symmetry was looked for, except any that an order of spins or orbitals brings, so the crystal may be unstable against one.", "The hull is built from a list of measured and predicted phases of these elements, in the same method. Most of those were relaxed by a learned potential and then loosely by DFT, which in a few left the potential's cell as it was.", "In our tests the cohesive energies of 22 transition metals missed by 0.4 eV per atom on average, and a compound carries its elements' errors in proportion.", "A label such as Ga1 counts that element's sites, in the structure's order.", "The formation energy is relative to α-Ga, bcc Mo and orthorhombic S₈.", "Our list of phases has no other structure of this formula, so none was compared.", "The relaxed crystal is itself among the listed phases, one from the Materials Project."], "caution": "Some of these results are doubtful; see the notes after them.", "structure": {"cell": {"a": 6.981, "b": 20.948, "c": 9.874}, "sites": [["Ga", "2a", 0, 0, 0], ["Ga", "2b", 0, 0.5, 0.253], ["Ga", "4d", 0, 0.1669, 0.2528], ["Mo", "4c", 0.2995, 0, 0.3609], ["Mo", "4d", 0, 0.1009, 0.6466], ["Mo", "4d", 0, 0.2342, 0.6513], ["Mo", "4d", 0, 0.4296, 0.6549], ["Mo", "8e", 0.2057, 0.1695, 0.8516], ["S", "4c", 0.2297, 0, 0.6194], ["S", "4c", 0.2507, 0, 0.1318], ["S", "4d", 0, 0.0768, 0.3878], ["S", "4d", 0, 0.0856, 0.8755], ["S", "4d", 0, 0.2568, 0.8835], ["S", "4d", 0, 0.2558, 0.3871], ["S", "4d", 0, 0.4095, 0.3883], ["S", "4d", 0, 0.4112, 0.8901], ["S", "8e", 0.2307, 0.3331, 0.6177], ["S", "8e", 0.2339, 0.332, 0.118]], "relaxed_in": "r²SCAN", "before_relaxation": {"source": "a calculated one from the Materials Project", "space_group": "Imm2", "cell": {"a": 7.019, "b": 21.037, "c": 9.923}, "sites": [["Ga", "2a", 0, 0, 0], ["Ga", "2b", 0, 0.5, 0.2502], ["Ga", "4d", 0, 0.1671, 0.2521], ["Mo", "4c", 0.2992, 0, 0.3588], ["Mo", "4d", 0, 0.1, 0.6451], ["Mo", "4d", 0, 0.234, 0.6509], ["Mo", "4d", 0, 0.4291, 0.652], ["Mo", "8e", 0.2069, 0.169, 0.8517], ["S", "4c", 0.2282, 0, 0.6154], ["S", "4c", 0.2521, 0, 0.1297], ["S", "4d", 0, 0.0761, 0.3871], ["S", "4d", 0, 0.0852, 0.8742], ["S", "4d", 0, 0.256, 0.884], ["S", "4d", 0, 0.2565, 0.3879], ["S", "4d", 0, 0.409, 0.3873], ["S", "4d", 0, 0.4108, 0.8871], ["S", "8e", 0.2283, 0.3326, 0.6159], ["S", "8e", 0.2337, 0.3328, 0.1178]]}}, "values": {"formation_energy_eV_per_atom": -0.88, "energy_above_hull_meV_per_atom": 29, "cohesive_energy_eV_per_atom": 4.63, "band_gap_eV": 1.07, "density_g_per_cm3": 5.06, "volume_Å3_per_atom": 18.05, "magnetic_order": "none", "dimensions_of_bonding": 3, "is_polar": true, "nearest_neighbours_Å": {"Ga–S": 2.17, "Mo–S": 2.28}, "neighbours": {"Ga1": "4 S (2 at 2.17 and 2 at 2.18 Å) [GaS₄ tetrahedron]", "Ga2 and Ga3": "4 S at 2.29 to 2.32 Å [GaS₄ tetrahedron]", "Mo1, Mo2, Mo4 and Mo5": "6 S at 2.28 to 2.67 Å and 3 Mo at 2.79 to 2.95 Å [MoS₆ octahedron, uneven bonds, angles 74 to 105°]", "Mo3": "6 S (3 at 2.34, 2 at 2.64 and 1 at 2.65 Å) and 3 Mo at 2.79 Å [MoS₆ octahedron, uneven bonds, angles 75 to 105°]", "S1, S3, S6, S7 and S9": "1 Ga at 2.29 to 2.32 Å and 3 Mo at 2.60 to 2.67 Å", "S2 and S4": "1 Ga at 2.17 to 2.18 Å and 3 Mo at 2.28 to 2.29 Å", "S5, S8 and S10": "3 Mo at 2.34 to 2.35 Å"}, "lowest_mixture_of_other_formulas": [{"formula": "GaMo4S8", "space_group": "R3m", "share_of_atoms": 0.953, "formation_energy_eV_per_atom": -0.928, "structure_is_from": "the Materials Project"}, {"formula": "GaS", "space_group": "P6_3/mmc", "share_of_atoms": 0.027, "formation_energy_eV_per_atom": -0.777, "structure_is_from": "the Materials Project"}, {"formula": "MoGa2", "space_group": "Cmcm", "share_of_atoms": 0.02, "formation_energy_eV_per_atom": -0.184, "structure_is_from": "Alexandria"}], "energy_above_that_mixture_meV_per_atom": 29}, "notes_on_the_results": {"notes": ["Through its 4 S, each Ga shares corners with 12 Mo. Through their 6 S, Mo1, Mo2 and Mo5 each share edges with 6 Mo, and corners with 4 Ga. Through its 6 S, Mo3 shares edges with 6 Mo, and corners with 3 Ga. Through its 6 S, Mo4 shares edges with 6 Mo, and corners with 5 Ga.", "No moments survive from a start with parallel spins.", "Whether the band gap is direct is left open, since the calculated cell is nearly 3 copies of a smaller one, whose bands it folds together.", "At its size, the gap in r²SCAN is typically 20 to 40% too narrow, by our tests, and can be under half the real one."]}, "run_times": {"relaxation_and_ground_state": ["The learned potential PET-MAD, first guess at the structure, which DFT may not use (40 atoms): 16 s on 4 vCPUs (AMD EPYC).", "r²SCAN single point, 2 runs (40 atoms): 28 s (16 k-points, spin-polarised) and 42 s (72 k-points) on 16 vCPUs (Intel Xeon).", "r²SCAN relaxation (40 atoms, 16 k-points, 5 steps): 16 s on 16 vCPUs (Intel Xeon).", "r²SCAN single point with band energies, 2 runs (40 atoms, 16 k-points): 25 s (bands at 9 k-points) and 41 s (bands at 27 k-points) on 16 vCPUs (Intel Xeon).", "Together these used 42 vCPU-minutes."]}}